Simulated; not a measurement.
{"subject": "Diffusion of one Zr adatom at a close-packed step of Pt(100)", "series": ["Adatoms at a close-packed step of Pt(100), in which the adatom changes", "Zr adatoms at a close-packed step of metals' fcc (100) faces, in which the substrate's metal changes"], "substrate": "The cell has Pt₈₀ and one adatom, in 11.10 × 12.72 Å at 84°, and is 23.7 Å high. It was cut from the fcc crystal (a = 3.926 Å in r²SCAN+rVV10), with close-packed rows along x, and its lowest 40 atoms are held. The slab is the vicinal (9 1 1) face, whose straight steps have no kinks and lie only four or five rows apart. The clean slab was relaxed in each semilocal method, also from one random shake, which found nothing lower by over 0.02 eV. No other reconstruction was tried, whatever the real face does.", "method": {"r²SCAN+rVV10": "Plane-wave PAW in the DFT code, with a cutoff of 570 eV (the middle of a smooth one), 3 × 3 k-points centred on Γ, Gaussian smearing of 0.15 eV extrapolated to zero, and a dipole correction. Sites and saddles were run without spin, unless a test of each found a lower magnetic state. Each site and saddle is converged to 0.03 eV/Å on DFT's own forces, and each saddle's DFT curvature along its path is negative or nearly zero, unless a doubt says otherwise. Forces had an SCF tolerance of 1e-6 eV an atom, which is looser than the default. Each energy had the default, and the program's search for lower electronic states.", "PBEsol": "Converged in the same way at its own lattice constant (-0.2%), with a cutoff of 420 eV. Its points began at r²SCAN+rVV10's, and it had no search of its own for other sites or paths.", "RPBE": "Converged in the same way at its own lattice constant (+1.7%), with a cutoff of 420 eV. Its points began at r²SCAN+rVV10's, and it had no search of its own for other sites or paths.", "search": "The learned potential PET-MAD-S v1.6.0 and then PET-OMAD-S v1.0.0, corrected to this case's 30 r²SCAN+rVV10 points, proposed the structures. From 20 unlike places it found 4 sites and traced 6 paths between sites, and 1 exchange with one surface atom, of which DFT followed the lowest if it came within about 0.6 eV of the hops. Every energy here is DFT's, but which sites a saddle joins, and the stability of each point in other directions, rest on that corrected potential.", "left_out": "The energies have no zero-point or thermal part, and no spin–orbit coupling. The cell is neutral, and the surface has no defects but those named."}, "known_errors": ["Against 5 measured barriers along steps, r²SCAN+rVV10's median error is 35% (0.27 eV), and against 10 measured Ehrlich–Schwoebel barriers it is 0.15 eV (120% of their mean size), with 0.68 eV the worst. PBEsol's are 39% and 136%, and RPBE's 30% and 98%. Always guessing the median measured value would err by 18% and 0.05 eV (44%), so both miss our marks. It was noticed afterwards that one measured descent probably counts from a trap at the step's brink. Counted so, r²SCAN+rVV10's median error falls to 0.10 eV (85%), which still misses. Real steps have kinks, at which descent can be easier. On flat faces, mostly of metals, r²SCAN+rVV10's barriers have a median error of 26% against 87 measurements, which misses our mark of 20%.", "Against 26 measured adsorption energies of metal atoms, nearly all on metals, r²SCAN+rVV10's median error is 26% (0.53 eV; always guessing the measured median gives 15%), and it binds too strongly in 21. That misses our mark of 10%.", "A harder search from other starts, begun on another potential, was made for 7 random cases of this sort (1 slower one had not ended, and may do worse). It changed none of 27 barriers by over 0.03 eV, and 1 more had a value in only one of the searches. Rearranged structures are only met by chance, and it met one over 0.1 eV below the usual search's lowest in none of those cases.", "In 4 random cases at steps, one more layer with a finer k-mesh and more vacuum changed barriers by a mean of 0.02 eV (4% of their mean size) and at most 0.05 eV, and adsorption energies by a mean of 0.01 eV (1% or less of their mean size) and at most 0.01 eV. It changed one case's Ehrlich–Schwoebel barriers by more, from +0.09 to -0.06 eV by a hop, and from -0.07 to -0.16 by exchange. Wider terraces weren't tried. "], "meanings": "An adsorption energy is from the clean slab and the free atom, and is negative where the atom binds. The terrace's hop runs along the step, between the first and second rows behind the edge's own. A barrier for descending counts from the lowest site at the brink, or from the terrace's if the brink has none. An Ehrlich–Schwoebel barrier is the descent's saddle less that of the terrace's hop. In an exchange the adatom takes the place of an atom of the edge, and pushes it out to the step's foot. Exchange on the terrace and along the foot isn't covered, though on some (100) faces it is the terrace's easier move.", "doubts": ["Some of these results are doubtful; see the notes after them."], "energies_eV": {"barrier for hopping on the terrace": {"r²SCAN+rVV10": 1.429, "PBEsol": 1.411, "RPBE": 1.331}, "barrier for hopping along the step's foot": {"r²SCAN+rVV10": 0.829, "PBEsol": 0.844, "RPBE": 0.777}, "barrier for descending by a hop": {"r²SCAN+rVV10": 1.754, "PBEsol": 1.77, "RPBE": 1.61}, "Ehrlich–Schwoebel barrier, by a hop": {"RPBE": 0.588}, "barrier for descending by exchange": {"r²SCAN+rVV10": 0.469, "PBEsol": 0.548, "RPBE": 0.363}, "Ehrlich–Schwoebel barrier, by exchange": {"RPBE": -0.659}, "adsorption energy at the step's foot": {"r²SCAN+rVV10": -9.565, "PBEsol": -10.1, "RPBE": -8.712}, "adsorption energy in the rearranged structure": {"r²SCAN+rVV10": -9.9}}, "agreement_between_methods": ["The barrier for hopping along the step's foot spans 0.067 eV among these 3 methods, or 8% of their mean size.", "The adsorption energy at the step's foot spans 1.388 eV among these 3 methods, or 15% of their mean size.", "Of descent by a hop and descent by exchange, descent by exchange is lower in r²SCAN+rVV10, PBEsol and RPBE.", "They agree on the sign of each energy that more than one of them gives."], "rates_per_second": {"about": "At 25, 100, 250 and 400 °C, for crossing one copy of that saddle from the site that its barrier counts from, by transition-state theory with no tunnelling or recrossing. Every method takes r²SCAN+rVV10's prefactors, which treat the adatom alone, on a held slab, as a quantum harmonic oscillator. The prefactors haven't been checked against measurements, and an error of 0.1 eV in a barrier changes a rate 49-fold at 25 °C and 5.6-fold at 400 °C.", "hopping on the terrace": {"prefactor": "3.0e12, 3.0e12, 3.0e12, 3.0e12 (from vibrations of 4.2, 4.2 and 6.7 THz at the site, and 5.4 and 7.2 THz across the saddle)", "r²SCAN+rVV10": "2.1e-12, 1.5e-7, 5.2e-2, 6.1e1", "PBEsol": "4.3e-12, 2.7e-7, 7.7e-2, 8.3e1", "RPBE": "9.6e-11, 3.2e-6, 4.6e-1, 3.3e2", "fastest_over_slowest": "45, 21, 8.8, 5.4"}, "hopping along the step's foot": {"prefactor": "4.2e12, 4.2e12, 4.2e12, 4.2e12 (from vibrations of 4.0, 4.1 and 6.5 THz at the site, and 3.8 and 6.8 THz across the saddle)", "r²SCAN+rVV10": "4.1e-2, 2.7e1, 4.3e4, 2.6e6", "PBEsol": "2.3e-2, 1.7e1, 3.1e4, 2.0e6", "RPBE": "3.1e-1, 1.4e2, 1.4e5, 6.4e6", "fastest_over_slowest": "14, 8, 4.4, 3.2"}, "descending by a hop": {"prefactor": "2.7e12, 2.7e12, 2.7e12, 2.7e12 (from vibrations of 3.9, 4.2 and 6.7 THz at the site, and 5.6 and 7.1 THz across the saddle)", "r²SCAN+rVV10": "6.0e-18, 5.5e-12, 3.4e-5, 2.0e-1", "PBEsol": "3.2e-18, 3.3e-12, 2.4e-5, 1.5e-1", "RPBE": "1.6e-15, 4.9e-10, 8.3e-4, 2.4e0", "fastest_over_slowest": "5.1e2, 1.4e2, 35, 16"}, "descending by exchange": {"prefactor": "3.0e12, 3.0e12, 3.0e12, 3.0e12 (assumed to be that for hopping on the terrace, so these rates may be tenfold off or more)", "r²SCAN+rVV10": "3.6e4, 1.4e6, 9.2e7, 9.3e8", "PBEsol": "1.7e3, 1.2e5, 1.6e7, 2.4e8", "RPBE": "2.2e6, 3.8e7, 9.6e8, 5.8e9", "fastest_over_slowest": "1.3e3, 3.2e2, 61, 24"}}, "sites_and_saddles_in_r²SCAN+rVV10": {"terrace site": {"nearest_neighbours_A": "4 Pt at 2.54", "distance_beyond_the_edge's_row_A": -4.08, "height_over_the_edge's_row_A": 1.8, "most_displaced_atom_of_the_slab": "Pt, by 0.19 Å", "adatom's_Bader_charge_e": 1.7, "adatom's_Hirshfeld_moment_muB": 0.0, "change_in_the_work_function_eV": -1.05, "atoms_around_the_adatom_A": "Zr 0.00 0.00 0.00; Pt -1.44 -1.21 -1.70; Pt 1.44 -1.20 -1.70; Pt 1.43 1.63 -1.33; Pt -1.43 1.63 -1.33; Pt 0.00 0.49 -3.49"}, "saddle on the terrace": {"energy_over_the_terrace_site_eV": 1.429, "nearest_neighbours_A": "2 Pt at 2.36", "distance_beyond_the_edge's_row_A": -4.08, "height_over_the_edge's_row_A": 1.85, "most_displaced_atom_of_the_slab": "Pt, by 0.26 Å", "adatom's_Bader_charge_e": 1.63, "adatom's_Hirshfeld_moment_muB": 0.0, "change_in_the_work_function_eV": -1.08, "adatom's_rough_share_of_the_motion_along_the_path": 0.91, "atoms_around_the_adatom_A": "Zr 0.00 0.00 0.00; Pt 0.00 1.86 -1.45; Pt 0.01 -1.36 -1.92; Pt -2.73 -1.12 -1.82; Pt 2.74 -1.13 -1.83; Pt 2.74 1.60 -1.46; Pt -2.74 1.61 -1.47; Pt -1.35 0.51 -3.55; Pt 1.36 0.51 -3.55"}, "site at the brink": {"energy_over_the_terrace_site_eV": 0.381, "nearest_neighbours_A": "2 Pt at 2.52, 2 Pt at 2.57", "distance_beyond_the_edge's_row_A": -1.35, "height_over_the_edge's_row_A": 1.76, "most_displaced_atom_of_the_slab": "Pt, by 0.24 Å", "adatom's_Bader_charge_e": 1.67, "adatom's_Hirshfeld_moment_muB": 0.0, "change_in_the_work_function_eV": -1.12, "atoms_around_the_adatom_A": "Zr 0.00 0.00 0.00; Pt -1.45 -1.19 -1.69; Pt 1.45 -1.19 -1.69; Pt 1.42 1.59 -1.43; Pt -1.42 1.59 -1.43; Pt 0.00 0.57 -3.53"}, "saddle of the descent by a hop": {"energy_over_the_terrace_site_eV": 2.135, "nearest_neighbours_A": "2 Pt at 2.34", "distance_beyond_the_edge's_row_A": 0.52, "height_over_the_edge's_row_A": 1.73, "most_displaced_atom_of_the_slab": "Pt, by 0.28 Å", "adatom's_Bader_charge_e": 1.53, "adatom's_Hirshfeld_moment_muB": 0.0, "change_in_the_work_function_eV": -1.39, "adatom's_rough_share_of_the_motion_along_the_path": 0.92, "atoms_around_the_adatom_A": "Zr 0.00 0.00 0.00; Pt 1.63 -0.26 -1.66; Pt -1.63 -0.26 -1.66; Pt 0.00 1.60 -2.93; Pt 1.39 -2.92 -2.10; Pt -1.39 -2.92 -2.10; Pt 0.00 -1.17 -3.71"}, "saddle of the descent by exchange": {"energy_over_the_terrace_site_eV": 0.851, "nearest_neighbours_A": "1 Pt at 2.42, 1 Pt at 2.49, 1 Pt at 2.56, 1 Pt at 2.70", "distance_beyond_the_edge's_row_A": -1.04, "height_over_the_edge's_row_A": 1.34, "most_displaced_atom_of_the_slab": "Pt, by 0.94 Å, with its neighbours 1 Zr at 2.42 Å", "adatom's_Bader_charge_e": 1.72, "adatom's_Hirshfeld_moment_muB": 0.0, "change_in_the_work_function_eV": -0.78, "adatom's_rough_share_of_the_motion_along_the_path": 0.33, "atoms_around_the_adatom_A": "Zr 0.00 0.00 0.00; Pt -1.28 1.96 -0.63; Pt -1.13 -1.69 -1.43; Pt 1.95 1.26 -1.08; Pt 1.77 -1.51 -1.38; Pt 0.34 0.24 -3.02; Pt -2.32 0.23 -3.05; Pt 0.39 3.01 -2.48; Pt -3.80 1.28 -1.12"}, "site at the step's foot": {"nearest_neighbours_A": "3 Pt at 2.58, 1 Pt at 2.59, 1 Pt at 2.81", "distance_beyond_the_edge's_row_A": 2.91, "height_over_the_edge's_row_A": 0.06, "most_displaced_atom_of_the_slab": "Pt, by 0.22 Å", "adatom's_Bader_charge_e": 1.78, "adatom's_Hirshfeld_moment_muB": 0.0, "change_in_the_work_function_eV": -0.68, "atoms_around_the_adatom_A": "Zr 0.00 0.00 0.00; Pt 1.46 -1.02 -1.87; Pt -1.47 -1.02 -1.86; Pt 1.42 1.68 -1.36; Pt -1.43 1.67 -1.36; Pt 0.00 -2.78 -0.43; Pt -0.01 0.50 -3.66; Pt 2.80 -2.89 -0.46; Pt -2.81 -2.89 -0.46"}, "saddle along the step's foot": {"energy_over_the_terrace_site_eV": 0.326, "nearest_neighbours_A": "1 Pt at 2.45, 2 Pt at 2.63, 1 Pt at 2.66", "distance_beyond_the_edge's_row_A": 2.34, "height_over_the_edge's_row_A": 0.37, "most_displaced_atom_of_the_slab": "Pt, by 0.36 Å", "adatom's_Bader_charge_e": 1.78, "adatom's_Hirshfeld_moment_muB": 0.0, "change_in_the_work_function_eV": -0.68, "adatom's_rough_share_of_the_motion_along_the_path": 0.79, "atoms_around_the_adatom_A": "Zr 0.00 0.00 0.00; Pt -0.04 -0.47 -2.41; Pt -0.04 2.14 -1.53; Pt 1.38 -2.16 -0.60; Pt -1.44 -2.15 -0.60; Pt 2.75 -0.35 -2.01; Pt -2.83 -0.36 -2.03; Pt 2.70 2.28 -1.76; Pt -2.79 2.28 -1.77"}, "rearranged structure": {"energy_over_the_terrace_site_eV": -0.837, "nearest_neighbours_A": "1 Pt at 2.59, 1 Pt at 2.64, 1 Pt at 2.76, 1 Pt at 2.82, 3 Pt at 2.86, 1 Pt at 2.88, 1 Pt at 2.94", "distance_beyond_the_edge's_row_A": 4.25, "height_over_the_edge's_row_A": -1.54, "most_displaced_atom_of_the_slab": "Pt, by 2.67 Å, with its neighbours 1 Zr at 2.59, 1 Pt at 2.63, 1 Pt at 2.64, 1 Pt at 2.65 Å", "adatom's_Bader_charge_e": 1.95, "adatom's_Hirshfeld_moment_muB": 0.0, "change_in_the_work_function_eV": -0.29, "atoms_around_the_adatom_A": "Zr 0.00 0.00 0.00; Pt -1.47 1.26 1.72; Pt -0.04 -2.60 -0.46; Pt 2.75 0.08 -0.21; Pt 1.30 1.62 -1.91; Pt -1.40 1.62 -1.89; Pt -1.41 -1.06 -2.26; Pt 1.33 -1.07 -2.30; Pt 0.00 2.87 0.23; Pt -2.93 0.07 -0.13; Pt 2.73 -2.56 -0.46; Pt -2.81 -2.56 -0.44; Pt 2.74 2.76 0.17; Pt -2.91 2.83 0.17; Pt -0.04 0.59 -4.10"}}, "clean_surface": {"work_function_eV": {"r²SCAN+rVV10": 5.72, "PBEsol": 5.71, "RPBE": 5.43}}, "free_atom": {"moment_muB": {"r²SCAN+rVV10": 4.0, "PBEsol": 4.0, "RPBE": 2.0}, "note": "Each is that method's lowest state, while the real atom has 2 unpaired electrons (by ASE's table)."}, "notes_on_the_results": {"doubts": ["The search met a structure in which the atom has gone beneath the surface, or displaced or reacted with its atoms, and which is 0.33 eV lower in r²SCAN+rVV10. So any barriers are those of a metastable adatom, and the barrier to that structure, which wasn't calculated, may be lower.", "For the terrace site, saddle on the terrace, site at the brink, saddle of the descent by a hop, saddle of the descent by exchange, rearranged structure and clean slab, the program warned in r²SCAN+rVV10 that it couldn't rule out a lower magnetic state."]}, "run_times": ["r²SCAN+rVV10 relaxation of a bulk metal in the DFT code (1 atoms): 10 s on 8 vCPUs (AMD EPYC).", "r²SCAN+rVV10 relaxation of a clean slab (80 atoms): 2,589 s on 16 vCPUs (AMD EPYC).", "search for sites and paths on the learned potential PET-MAD-S v1.6.0 (81 atoms): 458 s on 8 vCPUs (AMD EPYC).", "r²SCAN+rVV10 single points that steer the search in the DFT code, 6 runs (81 atoms): 14 to 43 s each on one H100.", "search for sites and paths on the learned potential PET-OMAD-S v1.0.0, corrected to the DFT points so far, 2 runs (81 atoms): 191 to 225 s each on 8 vCPUs (Intel Xeon).", "r²SCAN+rVV10 points that settle a minimum, and its search for lower states, in the DFT code, 4 runs (81 atoms): 88 to 115 s each on one H100.", "r²SCAN+rVV10 points that settle a saddle, and its search for lower states, in the DFT code, 4 runs (81 atoms): 96 to 128 s each on one H100.", "r²SCAN+rVV10 single point of a clean slab, with the search for lower states, in the DFT code (80 atoms): 2,770 s on 16 vCPUs (Intel Xeon 6975P-C).", "r²SCAN+rVV10 states of a free atom in the DFT code (1 atoms): 752 s on 8 vCPUs (AMD EPYC).", "r²SCAN+rVV10 single points for the adatom's vibrations in the DFT code, 6 runs (81 atoms): 31 to 64 s each on one H100.", "PBEsol relaxation of a bulk metal in the DFT code (1 atoms): 7 s on 8 vCPUs (AMD EPYC).", "PBEsol relaxation of a clean slab, 2 runs (80 atoms): 91 to 442 s each on 16 vCPUs (AMD EPYC, Intel Xeon).", "PBEsol single point of a clean slab, with the search for lower states, in the DFT code (80 atoms): 520 s on 16 vCPUs (Intel Xeon).", "PBEsol states of a free atom in the DFT code (1 atoms): 100 s on 8 vCPUs (AMD EPYC).", "PBEsol points that settle a minimum, and its search for lower states, in the DFT code, 3 runs (81 atoms): 29 to 36 s each on one H100.", "PBEsol points that settle a saddle, and its search for lower states, in the DFT code, 4 runs (81 atoms): 32 to 63 s each on one H100.", "RPBE relaxation of a bulk metal in the DFT code (1 atoms): 8 s on 8 vCPUs (AMD EPYC).", "RPBE relaxation of a clean slab, 2 runs (80 atoms): 91 to 524 s each on 16 vCPUs (Intel Xeon, Intel Xeon 6975P-C).", "RPBE single point of a clean slab, with the search for lower states, in the DFT code (80 atoms): 491 s on 16 vCPUs (Intel Xeon).", "RPBE states of a free atom in the DFT code (1 atoms): 22 s on 8 vCPUs (AMD EPYC).", "RPBE points that settle a minimum, and its search for lower states, in the DFT code, 3 runs (81 atoms): 28 to 40 s each on one H100.", "RPBE points that settle a saddle, and its search for lower states, in the DFT code, 4 runs (81 atoms): 34 to 48 s each on one H100."]}